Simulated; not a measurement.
{"formula": "CaV2O4", "space_group": "C222_1", "property": "Raman spectrum", "method": {"name": "harmonic modes at Γ, from force constants by displacements in r²SCAN+U", "program": "The DFT code, with our own scripts for the modes and their symmetries", "known_error": "In our tests on 11 magnets with a gap, ten of them with a U, half of 62 measured Raman lines were met within 1.2%, and nine in ten within 3.8%."}, "notes": ["Only a few kinds of bond are examined in naming a mode's motion, so it may also stretch others.", "The magnetic order has less symmetry than the atoms, and the modes are averaged over its domains, so any splitting that it causes is left out.", "Scattering by magnons is left out.", "The remaining notes are on the crystal's structure and ground state.", "In our tests on oxides, the gap in r²SCAN with a U missed measured ones by 0.5 eV on average, and was about as often too wide as too narrow.", "r²SCAN+U can choose the wrong magnetic order, or give one to a crystal that really has none.", "With a U, an order of the d orbitals can distort a crystal far more than it really does."], "caution": "The crystal's structure or ground state is in some doubt; see the notes after the results.", "structure": {"cell": {"a": 3.031, "b": 9.789, "c": 9.98}, "sites": [["Ca", "4b", 0, 0.1142, 0.25], ["V", "8c", 0.0014, 0.3678, 0.0687], ["O", "4a", 0.9737, 0, 0], ["O", "4b", 0, 0.4363, 0.25], ["O", "8c", 0.0108, 0.2686, 0.8929]], "relaxed_in": "r²SCAN+U (U = 1 eV on V)", "starting_structure": "a calculated one from the Open Quantum Materials Database"}, "values": {"lines_allowed_by_symmetry": 39, "strongest_line_cm-1": null, "strongest_line_percent_of_area": null, "strongest_line_efficiency_1e-9_per_cm_per_sr": null, "total_efficiency_1e-9_per_cm_per_sr": null, "lines": [{"frequency_cm-1": 110, "symmetry": "B1", "kinetic_energy_and_motion": "V 50%, O 38%"}, {"frequency_cm-1": 116, "symmetry": "A", "kinetic_energy_and_motion": "V 76%, O 24%"}, {"frequency_cm-1": 162, "symmetry": "B1", "kinetic_energy_and_motion": "Ca 58%, V 22%, O 20%"}, {"frequency_cm-1": 185, "symmetry": "A", "kinetic_energy_and_motion": "Ca 64%, V 20%, O 16%"}, {"frequency_cm-1": 207, "symmetry": "B2", "kinetic_energy_and_motion": "V 84%, O 15%"}, {"frequency_cm-1": 208, "symmetry": "B3", "kinetic_energy_and_motion": "Ca 67%, V 29%"}, {"frequency_cm-1": 218, "symmetry": "B1", "kinetic_energy_and_motion": "V 52%, Ca 39%"}, {"frequency_cm-1": 226, "symmetry": "B3", "kinetic_energy_and_motion": "Ca 79%, V 18%"}, {"frequency_cm-1": 227, "symmetry": "B2", "kinetic_energy_and_motion": "V 49%, O 41%"}, {"frequency_cm-1": 237, "symmetry": "B1", "kinetic_energy_and_motion": "V 44%, Ca 40%, O 16%"}, {"frequency_cm-1": 252, "symmetry": "B3", "kinetic_energy_and_motion": "V 71%, Ca 17%"}, {"frequency_cm-1": 277, "symmetry": "B2", "kinetic_energy_and_motion": "Ca 46%, V 31%, O 23%"}, {"frequency_cm-1": 327, "symmetry": "A", "kinetic_energy_and_motion": "V 91%"}, {"frequency_cm-1": 330, "symmetry": "B2", "kinetic_energy_and_motion": "O 66%, Ca 23%"}, {"frequency_cm-1": 340, "symmetry": "B1", "kinetic_energy_and_motion": "O 64%, V 19%, Ca 16%"}, {"frequency_cm-1": 346, "symmetry": "B3", "kinetic_energy_and_motion": "V 78%, O 17%"}, {"frequency_cm-1": 353, "symmetry": "A", "kinetic_energy_and_motion": "O 66%, Ca 25%"}, {"frequency_cm-1": 356, "symmetry": "B1", "kinetic_energy_and_motion": "O 83%"}, {"frequency_cm-1": 359, "symmetry": "B3", "kinetic_energy_and_motion": "O 86%"}, {"frequency_cm-1": 389, "symmetry": "B2", "kinetic_energy_and_motion": "O 66%, V 33%; stretches V–O"}, {"frequency_cm-1": 406, "symmetry": "A", "kinetic_energy_and_motion": "V 58%, O 34%"}, {"frequency_cm-1": 415, "symmetry": "B3", "kinetic_energy_and_motion": "O 81%, V 18%; stretches V–O"}, {"frequency_cm-1": 423, "symmetry": "B1", "kinetic_energy_and_motion": "O 86%; stretches V–O"}, {"frequency_cm-1": 423, "symmetry": "A", "kinetic_energy_and_motion": "O 68%, V 32%; stretches V–O"}, {"frequency_cm-1": 435, "symmetry": "B3", "kinetic_energy_and_motion": "O 92%; stretches V–O"}, {"frequency_cm-1": 445, "symmetry": "B1", "kinetic_energy_and_motion": "O 69%, V 31%; stretches V–O"}, {"frequency_cm-1": 450, "symmetry": "B2", "kinetic_energy_and_motion": "O 97%; stretches V–O"}, {"frequency_cm-1": 460, "symmetry": "A", "kinetic_energy_and_motion": "O 92%; stretches V–O"}, {"frequency_cm-1": 466, "symmetry": "B3", "kinetic_energy_and_motion": "O 94%; stretches V–O"}, {"frequency_cm-1": 472, "symmetry": "B2", "kinetic_energy_and_motion": "O 94%; stretches V–O"}, {"frequency_cm-1": 473, "symmetry": "B1", "kinetic_energy_and_motion": "O 91%; stretches V–O"}, {"frequency_cm-1": 484, "symmetry": "A", "kinetic_energy_and_motion": "O 98%; stretches V–O"}, {"frequency_cm-1": 510, "symmetry": "B3", "kinetic_energy_and_motion": "O 90%; stretches V–O"}, {"frequency_cm-1": 511, "symmetry": "B1", "kinetic_energy_and_motion": "O 92%; stretches V–O"}, {"frequency_cm-1": 559, "symmetry": "B2", "kinetic_energy_and_motion": "O 94%; stretches V–O"}, {"frequency_cm-1": 582, "symmetry": "A", "kinetic_energy_and_motion": "O 95%"}, {"frequency_cm-1": 609, "symmetry": "B1", "kinetic_energy_and_motion": "O 99%; stretches V–O"}, {"frequency_cm-1": 636, "symmetry": "B3", "kinetic_energy_and_motion": "O 89%; stretches V–O"}, {"frequency_cm-1": 644, "symmetry": "B2", "kinetic_energy_and_motion": "O 74%, V 26%; stretches V–O"}], "optical_modes_by_where_symmetry_allows_them": {"Raman": "9A", "Raman and infrared": "11B1 + 9B2 + 10B3"}}, "ground_state": {"method": "r²SCAN+U", "program": "dft", "energy_above_hull_meV_per_atom": 9, "magnetic_order": "antiferromagnetic"}, "notes_on_the_results": {"notes": ["The lines' areas aren't calculated. The DFT code gives a magnet's only in a GGA, and in PBEsol without a U this one has no gap, or almost none.", "A separate calculation of its harmonic spectrum, by frozen waves, found no imaginary mode at its own wavevectors.", "The remaining notes are on the crystal's structure and ground state.", "The crystal's relaxation began in space group Cmcm with 14 atoms in the primitive cell, and didn't keep that symmetry.", "The crystal lies 9 meV per atom above another structure of this formula, one from the Materials Project in space group P2_1/c."]}, "run_times": {"this_property": ["r²SCAN+U finite-difference Γ-point phonons with their ground state (28 atoms, 90 k-points, spin-polarised): 47 min on 16 vCPUs (AMD EPYC).", "PBEsol single point (28 atoms, 40 k-points, spin-polarised): 52 s on 4 vCPUs (Intel Xeon).", "Together these used 13 vCPU-hours."]}}